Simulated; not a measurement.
{"formula": "Rb2LiFeF6", "space_group": "R-3m", "property": "infrared spectrum", "method": {"name": "r²SCAN+U (U = 2.5 eV on Fe), from the harmonic vibrations at Γ and the Born charges, with those charges from Berry phases, and with the electronic permittivity in HSE06", "program": "dft", "known_error": "In our tests of r²SCAN on 200 measured infrared and Raman lines of 41 crystals, half of the frequencies were within 1.6% and nine in ten within 7%, soft ones worst, but no intensity was compared with a measurement; none of those tests was on a magnet."}, "notes": ["In our tests HSE06's electronic permittivity was 5% below the measured one in MnO, and 7 to 25% below PBEsol+U's in four oxides.", "By symmetry, the optical modes are 7A1g + 9Eg, seen in Raman spectra alone; 8A2u + 10Eu, seen in infrared spectra alone; and 2A1u + 2A2g, seen in neither.", "Only a few kinds of bond are examined in naming a mode's motion, so it may also stretch others.", "The lines are at their harmonic, transverse frequencies. Stability away from Γ wasn't calculated. Intensities are areas, averaged over directions and for a mole of the formula as it's written. A relative one has the largest as 100, and is null where symmetry forbids the line. Brackets give the direction of the field that is absorbed. Only the main shares of the kinetic energy are given.", "The remaining notes are on the crystal's structure and ground state.", "In our tests on five chlorides and bromides, the gap in r²SCAN with a U was up to 1.5 eV too narrow. We have tested no fluoride, whose gap may be several eV too narrow.", "r²SCAN+U can choose the wrong magnetic order, or give one to a crystal that really has none."], "caution": "Some of these results are doubtful; see the notes after them.", "values": {"infrared_active_lines": 18, "strongest_line_cm-1": 436, "its_intensity_km_per_mol": 527, "total_intensity_km_per_mol": 2525, "highest_polar_longitudinal_frequency_cm-1": 563, "lines": [{"frequency_cm-1": 56, "symmetry": "Eu (⊥ c)", "relative_intensity": 1, "raman_active": false, "kinetic_energy": "Rb 40%, F 36%, Fe 21%"}, {"frequency_cm-1": 75, "symmetry": "Eg", "relative_intensity": null, "raman_active": true, "kinetic_energy": "Rb 54%, F 45%"}, {"frequency_cm-1": 85, "symmetry": "A1g", "relative_intensity": null, "raman_active": true, "kinetic_energy": "Rb 99%"}, {"frequency_cm-1": 85, "symmetry": "Eg", "relative_intensity": null, "raman_active": true, "kinetic_energy": "F 67%, Rb 31%", "motion": "turns FeF₆ groups"}, {"frequency_cm-1": 88, "symmetry": "A2u (∥ c)", "relative_intensity": 0, "raman_active": false, "kinetic_energy": "Rb 98%"}, {"frequency_cm-1": 92, "symmetry": "A1g", "relative_intensity": null, "raman_active": true, "kinetic_energy": "Rb 99%"}, {"frequency_cm-1": 102, "symmetry": "Eg", "relative_intensity": null, "raman_active": true, "kinetic_energy": "Rb 83%, F 17%"}, {"frequency_cm-1": 104, "symmetry": "A2u (∥ c)", "relative_intensity": 15, "raman_active": false, "kinetic_energy": "Rb 51%, F 34%"}, {"frequency_cm-1": 111, "symmetry": "A2g", "relative_intensity": null, "raman_active": false, "kinetic_energy": "F 100%", "motion": "turns FeF₆ groups"}, {"frequency_cm-1": 113, "symmetry": "Eu (⊥ c)", "relative_intensity": 3, "raman_active": false, "kinetic_energy": "Rb 59%, F 29%"}, {"frequency_cm-1": 116, "symmetry": "Eg", "relative_intensity": null, "raman_active": true, "kinetic_energy": "F 69%, Rb 31%", "motion": "turns FeF₆ groups"}, {"frequency_cm-1": 120, "symmetry": "Eu (⊥ c)", "relative_intensity": 42, "raman_active": false, "kinetic_energy": "Rb 48%, F 39%"}, {"frequency_cm-1": 136, "symmetry": "A2g", "relative_intensity": null, "raman_active": false, "kinetic_energy": "F 100%", "motion": "turns FeF₆ groups"}, {"frequency_cm-1": 152, "symmetry": "A2u (∥ c)", "relative_intensity": 0, "raman_active": false, "kinetic_energy": "F 54%, Fe 45%", "motion": "shifts FeF₆ groups"}, {"frequency_cm-1": 157, "symmetry": "A1u", "relative_intensity": null, "raman_active": false, "kinetic_energy": "F 100%", "motion": "bends FeF₆ groups"}, {"frequency_cm-1": 170, "symmetry": "Eu (⊥ c)", "relative_intensity": 0, "raman_active": false, "kinetic_energy": "F 90%", "motion": "bends FeF₆ groups"}, {"frequency_cm-1": 185, "symmetry": "Eu (⊥ c)", "relative_intensity": 1, "raman_active": false, "kinetic_energy": "F 93%", "motion": "bends FeF₆ groups"}, {"frequency_cm-1": 190, "symmetry": "A1u", "relative_intensity": null, "raman_active": false, "kinetic_energy": "F 100%", "motion": "bends FeF₆ groups"}, {"frequency_cm-1": 227, "symmetry": "A2u (∥ c)", "relative_intensity": 86, "raman_active": false, "kinetic_energy": "F 45%, Li 33%, Fe 22%", "motion": "bends FeF₆ groups"}, {"frequency_cm-1": 237, "symmetry": "Eg", "relative_intensity": null, "raman_active": true, "kinetic_energy": "F 74%, Li 24%", "motion": "bends FeF₆ groups"}, {"frequency_cm-1": 247, "symmetry": "Eu (⊥ c)", "relative_intensity": 3, "raman_active": false, "kinetic_energy": "F 55%, Fe 25%, Li 20%", "motion": "bends FeF₆ groups"}, {"frequency_cm-1": 248, "symmetry": "A1g", "relative_intensity": null, "raman_active": true, "kinetic_energy": "F 92%", "motion": "bends FeF₆ groups"}, {"frequency_cm-1": 261, "symmetry": "Eg", "relative_intensity": null, "raman_active": true, "kinetic_energy": "F 100%", "motion": "bends FeF₆ groups"}, {"frequency_cm-1": 266, "symmetry": "Eu (⊥ c)", "relative_intensity": 57, "raman_active": false, "kinetic_energy": "F 66%, Fe 33%", "motion": "bends FeF₆ groups"}, {"frequency_cm-1": 279, "symmetry": "A2u (∥ c)", "relative_intensity": 0, "raman_active": false, "kinetic_energy": "F 73%, Fe 23%", "motion": "bends FeF₆ groups"}, {"frequency_cm-1": 279, "symmetry": "A1g", "relative_intensity": null, "raman_active": true, "kinetic_energy": "F 99%", "motion": "bends FeF₆ groups"}, {"frequency_cm-1": 302, "symmetry": "Eg", "relative_intensity": null, "raman_active": true, "kinetic_energy": "Li 64%, F 36%"}, {"frequency_cm-1": 306, "symmetry": "Eu (⊥ c)", "relative_intensity": 50, "raman_active": false, "kinetic_energy": "Li 62%, F 33%"}, {"frequency_cm-1": 356, "symmetry": "Eg", "relative_intensity": null, "raman_active": true, "kinetic_energy": "F 99%", "motion": "stretches Fe–F antisymmetrically"}, {"frequency_cm-1": 375, "symmetry": "A2u (∥ c)", "relative_intensity": 22, "raman_active": false, "kinetic_energy": "Li 53%, F 41%"}, {"frequency_cm-1": 378, "symmetry": "A1g", "relative_intensity": null, "raman_active": true, "kinetic_energy": "Li 83%, F 16%"}, {"frequency_cm-1": 393, "symmetry": "Eg", "relative_intensity": null, "raman_active": true, "kinetic_energy": "F 93%", "motion": "stretches Fe–F antisymmetrically"}, {"frequency_cm-1": 436, "symmetry": "Eu (⊥ c)", "relative_intensity": 100, "raman_active": false, "kinetic_energy": "F 65%, Fe 34%", "motion": "stretches Fe–F antisymmetrically"}, {"frequency_cm-1": 470, "symmetry": "A2u (∥ c)", "relative_intensity": 39, "raman_active": false, "kinetic_energy": "F 63%, Fe 32%", "motion": "stretches Fe–F antisymmetrically"}, {"frequency_cm-1": 475, "symmetry": "Eu (⊥ c)", "relative_intensity": 53, "raman_active": false, "kinetic_energy": "F 62%, Fe 34%", "motion": "stretches Fe–F antisymmetrically"}, {"frequency_cm-1": 513, "symmetry": "A1g", "relative_intensity": null, "raman_active": true, "kinetic_energy": "F 98%", "motion": "stretches Fe–F symmetrically"}, {"frequency_cm-1": 532, "symmetry": "A1g", "relative_intensity": null, "raman_active": true, "kinetic_energy": "F 94%", "motion": "stretches Fe–F symmetrically"}, {"frequency_cm-1": 550, "symmetry": "A2u (∥ c)", "relative_intensity": 4, "raman_active": false, "kinetic_energy": "F 57%, Fe 39%", "motion": "stretches Fe–F antisymmetrically"}]}, "structure": {"cell": {"a": 5.869, "c": 28.662}, "sites": [["Rb", "6c", 0, 0, 0.1273], ["Rb", "6c", 0, 0, 0.2836], ["Li", "6c", 0, 0, 0.4038], ["Fe", "3a", 0, 0, 0], ["Fe", "3b", 0, 0, 0.5], ["F", "18h", 0.1502, 0.8498, 0.4585], ["F", "18h", 0.1587, 0.8413, 0.0386]], "relaxed_in": "r²SCAN+U (U = 2.5 eV on Fe)", "starting_structure": "a calculated one from the Materials Project"}, "ground_state": {"method": "r²SCAN+U", "program": "dft", "energy_above_hull_meV_per_atom": 0, "magnetic_order": "ferrimagnetic", "kind_of_order_is_decided_in_this_method": false}, "notes_on_the_results": {"notes": ["The second strongest line, at 227 cm⁻¹, is 86% as strong as the strongest, so a small error could make them change places.", "The Born charges, as means over directions and each element's atoms, are 1.26 for Rb, 1.18 for Li, 3.15 for Fe and −1.14 for F. A line's dipole needn't follow from the mean Born charges, since their principal values run from −1.68 to −0.88 for F.", "The remaining notes are on the crystal's structure and ground state.", "The magnetic order is undecided, since the lowest states are too close to rank with confidence. Its opposed Fe moments are equal, as in an antiferromagnet, and it counts as ferrimagnetic only because no symmetry relates their sites."]}, "run_times": {"this_property": ["r²SCAN+U finite-difference Γ-point phonons with their ground state (20 atoms, 32 k-points, spin-polarised): 3.0 min on 16 vCPUs (Intel Xeon).", "r²SCAN+U single point with Berry-phase polarisation (20 atoms, 4×4×4 k-mesh, spin-polarised): 25 s on 4 vCPUs (Intel Xeon).", "r²SCAN+U single point with Berry-phase polarisation, 16 runs (20 atoms, 4×4×4 k-mesh, spin-polarised): 10 to 32 s each on 16 vCPUs, summing to 5.5 min.", "HSE06 single point (20 atoms, 16 k-points, spin-polarised): 30 s on 16 vCPUs (Intel Xeon).", "HSE06 DFPT permittivity and Born charges with their ground state (20 atoms, 16 k-points, further k-points of its own for the field's response, spin-polarised): 4.8 min on 32 vCPUs (Intel Xeon).", "Together these used 5.0 vCPU-hours."]}}